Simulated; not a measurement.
{"title": "an adsorbed RuO taking Cl from the terrace, and leaving as RuOCl, on Ru(0001) with 6 Cl on the cell's terrace", "sort": "a metal adatom's uptake of a ligand, and its desorption", "process": "chemical etching, by neutral molecules or atoms in a vacuum, with no ions, light or solvent", "equation": "*RuO + *Cl → RuOCl(g)", "notation": "A star marks an atom or group that is bound to the metal, and (g) one molecule in the gas. The adatom is written with every ligand that touches it, whether or not that also touches the terrace.", "surface": "Ru(0001), with one Ru adatom as *RuO, and 6 further Cl on the terrace in each cell (6.0 per nm²). A learned potential relaxed 240 arrangements, and DFT 3 of the lowest that have just those ligands on the adatom, a further Cl near it and a whole terrace. The lowest that kept those ligands and the terrace in DFT is used, and another form may be lower.", "series": [{"series": "A metal's adatom takes a ligand from the terrace and desorbs (the element that it takes: Cl; the atoms of that element that it already has: 0; its other ligands, which are O atoms: 1; the atoms of that element on the cell's terrace: 6)", "what_changes": "the metal and its face", "here": "Ru on Ru(0001)"}, {"series": "A metal's adatom takes a ligand from the terrace and desorbs (the metal and its face: Ru on Ru(0001); the element that it takes: Cl; its other ligands, which are O atoms: 1; the atoms of that element on the cell's terrace: 6)", "what_changes": "the atoms of that element that it already has", "here": 0}, {"series": "A metal's adatom takes a ligand from the terrace and desorbs (the metal and its face: Ru on Ru(0001); the element that it takes: Cl; the atoms of that element that it already has: 0; the atoms of that element on the cell's terrace: 6)", "what_changes": "its other ligands, which are O atoms", "here": 1}, {"series": "A metal's adatom takes a ligand from the terrace and desorbs (the metal and its face: Ru on Ru(0001); the element that it takes: Cl; the atoms of that element that it already has: 0; its other ligands, which are O atoms: 1)", "what_changes": "the atoms of that element on the cell's terrace", "here": 6}], "method": {"slab": "The slab was cut from the bulk crystal, with 4 atomic layers. The lowest 2 are held at the bulk's places. For this record DFT relaxed all but the 32 held atoms of the slab's 72 (Ru₆₅OCl₆), in a periodic cell of 10.79 by 10.79 Å at 120° (1.01 nm²) that is 22.5 Å high.", "dft": "Plane-wave PAW DFT, with a cutoff of 540 eV (around which the plane waves fade out), a 3×3 mesh of k-points shifted from Γ by 0.5 and 0.5 of a step, Gaussian smearing of 0.2 eV and a dipole correction. Each gas is one molecule in a box, at the same cutoff. Structures were converged on r²SCAN+rVV10's own forces, to 0.03 eV/Å unless a doubt says otherwise, by our optimiser, in which a learned potential only chooses the next point. Each energy is then a single point with a search for lower electronic states, magnetic ones included. The values in rev-vdW-DF2 and RPBE are such single points on r²SCAN+rVV10's structures, and not those methods' own minima or saddles. RPBE has no dispersion term, so can put a state that dispersion binds, as it does a large adsorbed molecule, far too high.", "search": "Paths were searched with the potential PET-MAD (PET-MAD-S 1.6, learned from r²SCAN without spin), with D3(BJ) added. From 8 choices of reacting atoms it relaxed 392 poses with the bonds half made, tried to climb from 38 of them to saddles, and drove the bonds from 40 other starts, and found 55 paths, repeats included. The choices were of these sorts: with Cl pulled along the terrace; with Cl pulled off the terrace. 8 of the lowest paths were then tried in DFT. The record gives the lowest, preferring those without side reactions. Each saddle has a negative curvature in DFT, and was followed down on both sides. A lower path, or another reaction altogether, may exist. Beside those counts, a second search from 64 new starts, with another learned potential, offered DFT two further paths.", "zero_point_terms": "They are harmonic, from the vibrations of 9 atoms at and around the reacting bonds, with all the others held.", "warnings": "The optimiser's points go through the program's interface for dynamics, which can warn of a trajectory's energy whenever the search jumps to an unrelated structure. A real change of electronic state at a given structure shows against its single point, and is then listed as a doubt."}, "known_errors": ["This sort of step hasn't been checked against measurements. In a related check of 14 measured bonds of H, O, Cl and I atoms to metals, r²SCAN+rVV10 overbound by a mean 12% (28% in the four with a halogen), where RPBE erred by 5%.", "In 25 such steps whose site and path were searched again, from other seeds and harder, the barrier moved by a mean 0.09 eV (16%). It fell by 0.1 to 0.2 eV in four, and rose by 0.1 to 0.5 eV in six. ", "Energies are electronic ones, extrapolated to no smearing, with no zero-point, thermal or entropy terms and no spin–orbit coupling. They hold for this slab and coverage, and the slab's size wasn't varied for this case.", "The adatom stands for one that a step edge, an ion or earlier etching has supplied, and the cost of making it isn't included. Real metals often etch through a thicker reacted layer, or as dimers and trimers, which weren't calculated."], "doubts": ["The leaving molecule has an open shell, for which semilocal DFT without spin–orbit coupling is less sure. That bears only on the energies to the gas.", "Some of these results are doubtful; see the notes after them."], "reacting_bonds": {"mechanism_searched": "The adatom binds one more Cl, which may also stay bound to the terrace. The path ends at the adsorbed RuOCl, if that has a minimum, and the desorption is then given only as an energy.", "bonds_to_form": ["Ru65–Cl71"], "bonds_free_to_break_or_stay": ["Ru64–Cl71", "Ru49–Cl71", "Ru52–Cl71"]}, "outcome": "One saddle was found on the path. The step's largest rise is from the path's end to the products apart. The path's end is barely a minimum, and would hardly last. At the path's end the new ligand is on 2 terrace atoms.", "values": [{"quantity": "barrier", "definition": "The energy of the saddle less that of the path's start.", "eV": {"r²SCAN+rVV10": 0.01, "rev-vdW-DF2": 0.0, "RPBE": -0.01}, "agreement": "The slab's 2 methods with dispersion span 0.01 eV.", "zero_point_term_to_add_eV": {"r²SCAN+rVV10": -0.01}}, {"quantity": "reverse barrier", "definition": "The energy of the saddle less that of the path's end.", "eV": {"r²SCAN+rVV10": 0.01, "rev-vdW-DF2": 0.01, "RPBE": 0.01}, "agreement": "The slab's 2 methods with dispersion span 0.00 eV.", "zero_point_term_to_add_eV": {"r²SCAN+rVV10": -0.01}}, {"quantity": "largest rise", "definition": "Each method's own largest rise from one state to a later one, between the reactants and the products, among the states that it calculated. In r²SCAN+rVV10 it's from the path's end to the products apart.", "eV": {"r²SCAN+rVV10": 4.25, "rev-vdW-DF2": 4.39, "RPBE": 2.89}, "agreement": "The slab's 2 methods with dispersion span 0.14 eV, or 3% of r²SCAN+rVV10's value."}, {"quantity": "reaction energy", "definition": "The energy of the products apart less that of the surface before the step. It's negative where the step releases energy. The surface after is the lowest of 3 relaxed forms.", "eV": {"r²SCAN+rVV10": 4.22, "rev-vdW-DF2": 4.38, "RPBE": 2.86}, "agreement": "The slab's 2 methods with dispersion agree on the sign, and span 0.16 eV, or 4% of r²SCAN+rVV10's value. RPBE, without dispersion, has the same sign as r²SCAN+rVV10."}, {"quantity": "reaction energy before anything leaves", "definition": "The energy of the path's end less that of the surface before the step. The path's end may not be the adsorbed product's lowest form.", "eV": {"r²SCAN+rVV10": -0.04, "rev-vdW-DF2": -0.02, "RPBE": -0.03}, "agreement": "The slab's 2 methods with dispersion agree on the sign, and span 0.02 eV.", "zero_point_term_to_add_eV": {"r²SCAN+rVV10": 0.01}}, {"quantity": "desorption energy of what leaves", "definition": "The energy of the products apart less that of the path's end. It includes the surface's relaxation afterwards, and no barrier to it was searched for. The path's end may not be the adsorbed product's lowest form.", "eV": {"r²SCAN+rVV10": 4.25, "rev-vdW-DF2": 4.39, "RPBE": 2.89}, "agreement": "The slab's 2 methods with dispersion agree on the sign, and span 0.14 eV, or 3% of r²SCAN+rVV10's value. RPBE, without dispersion, has the same sign as r²SCAN+rVV10."}, {"quantity": "reaction energy to the lowest adsorbed product found", "definition": "The energy of the lowest adsorbed product of a separate search, to which no path was calculated, less that of the surface before the step. In it the adatom is on 3 terrace atoms, and has O at 1.85 Å (on 1 terrace atom) and Cl at 2.38 Å (on 1 terrace atom).", "eV": {"r²SCAN+rVV10": -0.94, "rev-vdW-DF2": -0.79, "RPBE": -0.63}, "agreement": "The slab's 2 methods with dispersion agree on the sign, and span 0.15 eV, or 16% of r²SCAN+rVV10's value. RPBE, without dispersion, has the same sign as r²SCAN+rVV10."}, {"quantity": "desorption energy from the lowest adsorbed product found", "definition": "The energy of the products apart less that of this adsorbed product. No barrier to it was searched for.", "eV": {"r²SCAN+rVV10": 5.16, "rev-vdW-DF2": 5.17, "RPBE": 3.5}, "agreement": "The slab's 2 methods with dispersion agree on the sign, and span 0.01 eV, or 0% of r²SCAN+rVV10's value. RPBE, without dispersion, has the same sign as r²SCAN+rVV10."}], "notes": ["In the surface after the step the other adsorbed Cl atoms are in the lowest arrangement that was relaxed for this record, so the energies to the gas include their rearranging.", "No rate is given, since the barrier or the vibrations that were calculated don't support one.", "In rev-vdW-DF2 the atoms' moments differ much from r²SCAN+rVV10's in the leaving gas."], "states": {"about": "All of these are r²SCAN+rVV10's, unless a key names another method. An atom's number is its place in the cell, and a bonded neighbour is any atom within about 1.3 times the sum of the covalent radii, which at a saddle can be a mere contact. Energies count from the surface before the step, with any arriving gas far away. An imaginary wavenumber is from DFT's curvature along a direction that the optimiser's model gave, so its size is a lower limit. Atoms' moments are Hirshfeld's. Where a molecule has no bound empty level, its LUMO is a state of its box. A d band's centre is taken from 10 eV below the Fermi level to 5 eV above. The dipole is the whole cell's, and is positive where its positive end is on top.", "in_order": [{"state": "the surface before the step", "is": "a minimum", "energy_eV": 0.0, "lengths_Å": {"Ru65–Cl71": 4.5, "Ru64–Cl71": 2.39, "Ru49–Cl71": 2.59, "Ru52–Cl71": 2.57}, "bonded_neighbours_Å": {"Ru49": "9 Ru at 2.59 to 2.75, Cl71 2.59, Cl67 2.61", "Ru52": "Cl71 2.57, Cl70 2.69, 9 Ru at 2.58 to 2.75", "Ru64": "Cl71 2.39, 9 Ru at 2.57 to 2.74", "Ru65": "O66 1.68, Ru59 2.37, Ru55 2.39, Ru60 2.51", "Cl71": "Ru64 2.39, Ru52 2.57, Ru49 2.59"}, "bader_charges_e": {"Ru49": 0.2, "Ru52": 0.19, "Ru64": 0.15, "Ru65": 0.66, "Cl71": -0.46}, "work_function_eV": 5.78, "d_band_centres_from_the_fermi_level_eV": {"Ru49": -1.83, "Ru52": -1.82, "Ru64": -1.78, "Ru65": -1.71}, "dipole_e_Å": -0.38}, {"state": "the path's start", "is": "a minimum", "energy_eV": -0.03, "lengths_Å": {"Ru65–Cl71": 3.01, "Ru64–Cl71": 2.49, "Ru49–Cl71": 2.6, "Ru52–Cl71": 2.44}, "bonded_neighbours_Å": {"Ru49": "9 Ru at 2.58 to 2.73, Cl71 2.60, Cl67 2.73", "Ru52": "Cl71 2.44, 9 Ru at 2.56 to 2.74", "Ru64": "Cl71 2.49, 10 Ru at 2.53 to 2.87", "Ru65": "O66 1.68, Ru59 2.28, Ru63 2.52, Ru64 2.53", "Cl71": "Ru52 2.44, Ru64 2.49, Ru49 2.60"}, "bader_charges_e": {"Ru49": 0.17, "Ru52": 0.13, "Ru64": 0.09, "Ru65": 0.71, "Cl71": -0.46}, "work_function_eV": 5.7, "dipole_e_Å": -0.33, "other_bonds_since_the_reactants": "Ru51–Cl72, Ru55–Cl70, Ru63–Ru65 and Ru64–Ru65 formed, and Ru51–Cl70, Ru52–Cl70, Ru55–Ru65 and Ru60–Ru65 parted"}, {"state": "the saddle", "is": "a saddle", "energy_eV": -0.03, "lengths_Å": {"Ru65–Cl71": 2.71, "Ru64–Cl71": 2.47, "Ru49–Cl71": 2.9, "Ru52–Cl71": 2.45}, "angles_deg": {"Ru64–Cl71–Ru65": 59, "Ru49–Cl71–Ru65": 117, "Ru52–Cl71–Ru65": 98}, "imaginary_wavenumber_per_cm": 17, "bonded_neighbours_Å": {"Ru49": "Cl67 2.56, 9 Ru at 2.56 to 2.73", "Ru52": "Cl71 2.45, 9 Ru at 2.57 to 2.74", "Ru64": "Cl71 2.47, 10 Ru at 2.56 to 2.85", "Ru65": "O66 1.68, Ru59 2.30, Ru63 2.53, Ru64 2.56, Cl71 2.71", "Cl71": "Ru52 2.45, Ru64 2.47, Ru65 2.71"}, "bader_charges_e": {"Ru49": 0.16, "Ru52": 0.12, "Ru64": 0.08, "Ru65": 0.76, "Cl71": -0.46}, "work_function_eV": 5.67, "dipole_e_Å": -0.31, "other_bonds_since_the_reactants": "Ru51–Cl72, Ru55–Cl70 and Ru63–Ru65 formed, and Ru51–Cl70, Ru52–Cl70, Ru55–Ru65 and Ru60–Ru65 parted"}, {"state": "the path's end", "is": "a minimum", "energy_eV": -0.04, "lengths_Å": {"Ru65–Cl71": 2.42, "Ru64–Cl71": 2.43, "Ru49–Cl71": 3.2, "Ru52–Cl71": 2.6}, "bonded_neighbours_Å": {"Ru49": "Cl67 2.49, 9 Ru at 2.55 to 2.71", "Ru52": "9 Ru at 2.56 to 2.74, Cl71 2.60", "Ru64": "Cl71 2.43, 10 Ru at 2.59 to 2.81", "Ru65": "O66 1.68, Ru59 2.37, Ru63 2.51, Ru64 2.79, Cl71 2.42", "Cl71": "Ru65 2.42, Ru64 2.43, Ru52 2.60"}, "bader_charges_e": {"Ru49": 0.14, "Ru52": 0.09, "Ru64": 0.08, "Ru65": 0.8, "Cl71": -0.47}, "work_function_eV": 5.47, "dipole_e_Å": -0.21, "other_bonds_since_the_reactants": "Ru51–Cl72, Ru55–Cl70, Ru63–Ru65 and Ru64–Ru65 formed, and Ru51–Cl70, Ru52–Cl70, Ru55–Ru65 and Ru60–Ru65 parted"}, {"state": "the surface after the step", "is": "a minimum", "bonded_neighbours_Å": {"Ru49": "Cl69 2.43, 9 Ru at 2.55 to 2.72", "Ru52": "Cl68 2.47, 9 Ru at 2.56 to 2.73", "Ru64": "9 Ru at 2.55 to 2.74, Cl69 2.56"}, "bader_charges_e": {"Ru49": 0.12, "Ru52": 0.11, "Ru64": 0.14}, "work_function_eV": 5.11, "dipole_e_Å": 0.0}, {"state": "the leaving gas", "is": "a molecule of RuOCl", "lengths_Å": {"Ru65–Cl71": 2.21}, "bonded_neighbours_Å": {"Ru65": "O66 1.68, Cl71 2.21", "Cl71": "Ru65 2.21"}, "bader_charges_e": {"Ru65": 1.12, "Cl71": -0.48}, "moments_muB": {"molecule": 3.0, "Ru65": 2.41, "O66": 0.49}, "homo_lumo_gap_eV": {"r²SCAN+rVV10": 1.49}}]}, "structures": {"about": "Positions in Å of the reacting groups and the atoms that hold them, with the vacuum along +z. The minima and saddles are r²SCAN+rVV10's. The slab is periodic in its plane, so two bonded atoms may be printed a cell apart.", "the path's start": "Ru49 6.74 10.12 12.31; Ru52 8.10 7.81 12.30; Ru59 3.92 5.39 12.33; Ru63 6.81 5.40 12.39; Ru64 5.41 7.85 12.41; Ru65 5.14 6.03 14.16; O66 4.94 5.88 15.82; Cl71 6.89 8.48 14.31", "the saddle": "Ru49 6.74 10.14 12.29; Ru52 8.08 7.81 12.31; Ru59 3.95 5.41 12.33; Ru63 6.80 5.39 12.38; Ru64 5.41 7.85 12.40; Ru65 5.15 6.03 14.19; O66 4.92 5.68 15.82; Cl71 6.83 8.14 14.40", "the path's end": "Ru49 6.74 10.15 12.28; Ru52 8.07 7.81 12.32; Ru59 3.97 5.44 12.33; Ru63 6.80 5.38 12.36; Ru64 5.40 7.82 12.35; Ru65 5.25 5.81 14.28; O66 4.96 4.87 15.64; Cl71 6.60 7.81 14.46"}, "notes_on_the_results": {"doubts": ["The single point of the lowest adsorbed product has a force of 0.38 eV/Å, where the run that made its structure had 0.02. That run had no spin, and the single point has moments.", "By the path's start, Ru55–Cl70 formed too. The equation doesn't show that, and the energies include it.", "The relaxation of the leaving gas ran out of steps, with a largest force of 0.10 eV/Å."]}, "run_times": ["search for an adatom's site with the learned potential PET-MAD and D3(BJ), 2 runs (72 atoms): 418 to 639 s each on 16 vCPUs (AMD EPYC, Intel Xeon).", "r²SCAN+rVV10 relaxation, with the learned potential PET-MAD choosing the steps, 10 runs (69 to 72 atoms): 148 to 372 s each on 16 vCPUs (AMD EPYC, Intel Xeon).", "r²SCAN+rVV10 single point, with a search for lower electronic states, 13 runs (69 to 72 atoms): 695 to 1,497 s each on 16 vCPUs (AMD EPYC, Intel Xeon).", "r²SCAN+rVV10 relaxations of a molecule in the DFT code, from several shapes and spins (3 atoms): 1,505 s on 8 vCPUs (AMD EPYC).", "starts for a second search with the learned potential PET-MAD and D3(BJ), 2 runs (72 atoms): 159 to 274 s each on 8 vCPUs (AMD EPYC).", "searches for saddles and their ends with a learned potential, and not DFT, 2 runs (72 atoms): 12 to 13 s each on one shared H100.", "single points on a second search's paths with the learned potential PET-MAD and D3(BJ), 2 runs (72 atoms): 45 to 68 s each on 4 vCPUs (AMD EPYC, Intel Xeon).", "search for the step's paths with the learned potential PET-MAD and D3(BJ), 2 runs (72 atoms): 854 to 1,472 s each on 16 vCPUs (AMD EPYC).", "r²SCAN+rVV10 search for saddles and their ends in the DFT code, with the learned potential PET-MAD choosing the steps (72 atoms): 10,119 s on 16 vCPUs (AMD EPYC).", "relaxations with the learned potential PET-MAD and D3(BJ) (69 atoms): 463 s on 8 vCPUs (AMD EPYC).", "r²SCAN+rVV10 relaxation of a molecule in the DFT code, with the learned potential PET-MAD choosing the steps, 5 runs (3 atoms): 186 to 395 s each on 8 vCPUs (AMD EPYC).", "r²SCAN+rVV10 single point of a molecule in the DFT code, with a search for lower electronic states, 3 runs (3 atoms): 92 to 107 s each on 8 vCPUs (AMD EPYC).", "rev-vdW-DF2 single point of a molecule in the DFT code, with a search for lower electronic states (3 atoms): 86 s on 8 vCPUs (AMD EPYC).", "RPBE single point of a molecule in the DFT code, with a search for lower electronic states (3 atoms): 60 s on 8 vCPUs (AMD EPYC).", "rev-vdW-DF2 single point, with a search for lower electronic states, 2 runs (72 atoms): 307 to 413 s each on 16 vCPUs (AMD EPYC).", "RPBE single point, with a search for lower electronic states, 2 runs (72 atoms): 265 to 391 s each on 16 vCPUs (AMD EPYC).", "rev-vdW-DF2 single points on 4 structures in the DFT code, with a search for lower electronic states (72 atoms): 1,610 s on 16 vCPUs (AMD EPYC).", "RPBE single points on 4 structures in the DFT code, with a search for lower electronic states (72 atoms): 1,294 s on 16 vCPUs (Intel Xeon).", "r²SCAN+rVV10 force constants by finite differences in the DFT code, 5 runs (69 to 72 atoms): 1,634 to 2,236 s each on 16 vCPUs (AMD EPYC, Intel Xeon)."]}